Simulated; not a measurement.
{"formula": "ScInF4", "space_group": "C2/c", "property": "point defect", "of": {"defect": "In vacancy"}, "method": {"name": "HSE06 supercell at one k-point, with the atoms held where r²SCAN left them after a search in PBEsol, and corrected for its size", "program": "VASP 6.6.1, with our DFT code for the band gap and the permittivities, and pydefect 0.10.1 for the correction", "known_error": "This sort of defect wasn't checked systematically, but donors' levels deeper than 0.1 eV were 0.3 eV from measured ones on average, and anion vacancies' 0.5 eV; it binds localised holes less deeply than our study in r²SCAN, by up to 2 eV in the widest gaps."}, "notes": ["Charges from +1 to −1 were calculated, in a supercell of 60 atoms whose images lie 10.3 Å apart. There, at one mean-value k-point, away from Γ, VASP relaxed eight defect structures with PBEsol, and then, with r²SCAN, the best at each charge that the defect held. A relaxation stops, often at its first step in the second functional, once it is predicted to gain under 4 meV more in the first or 8 meV in the second, and that gain is counted. One that runs out of steps may have up to 50 meV left. The size correction (after Kumagai and Oba) uses a static permittivity of 13 to 39 by axis.", "Only the nearest neighbours are listed, so longer bonds may be left out.", "The remaining notes are on the crystal's structure and ground state.", "The gap of a halide in r²SCAN is typically 25 to 35% too narrow, by our tests."], "caution": "Some of these results are doubtful; see the notes after them.", "values": {"host_band_gap_eV": 3.67, "stable_charges": null, "transition_levels": [{"charges": "+1/-1", "above_valence_band_eV": null, "below_conduction_band_eV": null}]}, "structure": {"cell": {"a": 13.426, "b": 5.235, "c": 5.733, "beta": 106.05}, "sites": [["Sc", "4c", 0.25, 0.25, 0], ["In", "4e", 0, 0.2521, 0.25], ["F", "8f", 0.1078, 0.1024, 0.9403], ["F", "8f", 0.2084, 0.4564, 0.6865]], "relaxed_in": "r²SCAN", "starting_structure": "a calculated one from the Alexandria database"}, "ground_state": {"method": "r²SCAN", "program": "our DFT code", "energy_above_hull_meV_per_atom": 16, "magnetic_order": "none"}, "notes_on_the_results": {"notes": ["VASP then ran HSE06 on three of the defect's structures and on the perfect cell, with the atoms held. Those are the states that were stable in r²SCAN or might become so, and the hybrid hasn't tested any other charge. The valence-band top is the perfect cell's highest level, moved by r²SCAN's step from its k-point to the true top, and the gap of 3.7 eV is HSE06's by our DFT code.", "As the Fermi level rises through the gap, the defect's charge seems to go from +1 to −1. (+1/−1) isn't settled: at a charge of 0, the study in r²SCAN, with self-interaction taken out, traps its hole, and the hybrid binds it less than that study does, and by under 0.6 eV if at all, on a structure from that study. Whatever that state's energy, the charges +1 and −1 cross 0.79 eV above the valence-band top and 2.88 eV below the conduction-band bottom, so the acceptor level is at least that deep. The charge of +1 may not be stable at all, since the state at a charge of 0 may lie lower.", "Counting from the valence-band top, the study from r²SCAN's energies, in the same gap, has (+1/0) unsettled at 0.26 eV; (0/−1) at 1.15 eV. That study's energy at a charge of 0 isn't plain r²SCAN's, whose self-interaction tends to spread a carrier. The trapped hole's energy is taken from its orbital, as calculated in the same structure without that carrier.", "At a charge of −1, its 4 nearest F (at first 2.42 to 2.70 Å away) move about 0.1 Å outwards. At a charge of +1, one In atom nearby moves 2.0 Å, to lie between two empty sites, and then has 4 F at 2.09 to 2.39 Å.", "With self-interaction taken out, the study in r²SCAN traps a hole 1.15 eV from the valence-band top, at a charge of 0. Methods can differ by half an eV or more on such a carrier, even on one structure.", "At a charge of +1 at least one starting structure didn't settle, or rearranged the whole cell, and is left out.", "These further numbers aren't settled. A state at a charge of 0 isn't counted, since a carrier is bound less than in r²SCAN with its self-interaction taken out. If it is counted, then by HSE06's own states, at +1, 0 and −1, the metastable (0/−1) lies 0.51 eV above the valence-band top.", "HSE06 often makes so wide a gap too narrow, by a few tenths of an eV or, in the widest, by over 2 eV, so levels may lie further from one edge or both than is given, and one just inside the true gap may be missed."]}, "run_times": {"this_property": ["Our DFT code, r²SCAN single point (12 atoms, 48 k-points): 6 s on 4 vCPUs (AMD EPYC).", "Our DFT code, HSE06 single point with band energies (12 atoms, 48 k-points, bands at 2 k-points): 67 s on 16 vCPUs (AMD EPYC).", "Our DFT code, r²SCAN single point with band energies (12 atoms, 100 k-points, bands at 4 k-points): 9 s on 4 vCPUs (AMD EPYC).", "Our DFT code, r²SCAN DFPT Γ-point phonons, permittivity and Born charges with their ground state (12 atoms, 75 k-points, further k-points of its own for the field's response): 51 s on 16 vCPUs (AMD EPYC).", "pydefect, finite-size charge corrections, 17 runs: 2 to 4 s each on 4 vCPUs, summing to 49 s.", "Its runs, timed or not, include those on the perfect crystal, and the semilocal search for the defect's structures."]}}